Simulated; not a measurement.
{"formula": "Ti5IrPd4", "space_group": "P4/mmm", "property": "plasma frequency and Fermi velocity", "method": {"name": "r²SCAN", "program": "The DFT code and BoltzTraP2 26.3.1", "known_error": "In our tests on 28 metals, its plasma frequencies missed the measured ones by 13% in the median and were mostly too high, most of all in the magnets Fe and FeSn, at 1.7 and 2.6 times the measured."}, "notes": ["BoltzTraP2 interpolated the bands from 1332 irreducible k-points. The sums over the Fermi surface are at 300 K, without spin–orbit coupling. The plasma frequency is Drude's, unscreened. All electrons are taken to have one mean free path λ, which isn't calculated. Correlations that make electrons heavier are left out.", "These are the figures of the magnetic order that is given, and can change much with that order.", "The remaining notes are on the crystal's structure and ground state.", "r²SCAN can give a metal moments that are too large, or that the real one lacks, and can choose the wrong order."], "caution": "The crystal's structure or ground state is in some doubt; see the notes after the results.", "structure": {"cell": {"a": 2.853, "c": 18.879}, "sites": [["Ti", "1a", 0, 0, 0], ["Ti", "2g", 0, 0, 0.2021], ["Ti", "2g", 0, 0, 0.4063], ["Ir", "1d", 0.5, 0.5, 0.5], ["Pd", "2h", 0.5, 0.5, 0.1015], ["Pd", "2h", 0.5, 0.5, 0.3035]], "relaxed_in": "r²SCAN", "starting_structure": "a calculated one from the Alexandria database"}, "values": {"plasma_frequency_eV": 4.16, "rms_fermi_velocity_1e5_m_per_s": 3.47, "resistivity_times_mean_free_path_1e-16_ohm_m2": 10.3, "lowest_plasma_frequency_eV": 3.1, "highest_plasma_frequency_eV": 4.6, "resistivity_times_mean_free_path_along_best_axis_1e-16_ohm_m2": 8.65, "resistivity_times_mean_free_path_along_worst_axis_1e-16_ohm_m2": 16.7}, "ground_state": {"method": "r²SCAN", "program": "dft", "energy_above_hull_meV_per_atom": 27, "magnetic_order": "antiferromagnetic", "kind_of_order_is_decided_in_this_method": false}, "notes_on_the_results": {"notes": ["The plasma frequency is 4.60 eV in the ab plane and 3.10 along c, with a root mean square of 4.16. On their own k-mesh, these sums have 0.85 states per eV and atom at the Fermi level.", "The resistivity times λ is 8.65 × 10⁻¹⁶ Ω m² in the ab plane and 16.7 along c, with a harmonic mean of 10.3.", "The remaining notes are on the crystal's structure and ground state.", "The magnetic order is undecided, since the lowest states are too close to rank with confidence."]}, "run_times": {"this_property": ["r²SCAN single point with band energies, 19 runs (20 atoms, 288 k-points, spin-polarised): from 45 s (bands at 45 k-points) to 3.6 min (bands at 190 k-points) on 16 vCPUs (Intel Xeon), summing to 35 min.", "BoltzTraP2, band interpolation and Boltzmann transport, 5 runs (20 atoms): from 6 s (44 bands, 45 irreducible k-points) to 23 s (46 bands, 1,332 irreducible k-points) on 4 vCPUs (Intel Xeon), summing to 56 s.", "Together these used 9.4 vCPU-hours."]}}